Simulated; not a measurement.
{"material": "amorphous Si₃N₄", "defect": "Bi in place of Si", "method": "These results are calculated by density functional theory, in the hybrid HSE06 unless a key names another functional. The film is modelled by 6 periodic cells, with no surface, which were chosen from 32 for a low energy, a wide gap and few dangling bonds. First learned NEP potentials quenched them from the melt at about 20 K/ps and a chosen density, with springs against gas molecules, and the learned PET-MAD-S 1.6 annealed those. r²SCAN then aged each by keeping whichever of over 100 local disturbances lowered it, and r²SCAN+rVV10 relaxed it to zero stress. Plain r²SCAN then relaxed its atoms once more. Each site is a random Si atom of a cell. The film only relaxes about the defect, and isn't melted or annealed with it, so an impurity that was there during growth may be bonded otherwise. Our plane-wave PAW DFT code relaxed each charge at fixed volume and spin, first in r²SCAN (500 eV) from distorted starts and from the neighbouring charges' structures, and then in HSE06 (450 eV) from the best of those, at Γ. Spin–orbit coupling and zero-point motion are left out. Charged cells have Kumagai and Oba's correction, and vertical levels that of Gake et al., both in our own code, with the film's dielectric constants from perturbation theory in r²SCAN, at Γ in one to three of its cells.", "known_error": "In our tests, mostly on vacancies, H and main-group guests in oxides and nitrides, a site's thermodynamic level in HSE06 moved by 0.05 eV in VASP at the same structures (root mean square), by 0.2 in a cell four times as large, and by 0.2 with 60% more starts, which moved a mean of six sites by 0.1. Most hardly moved, and a few by 1 eV or more. Those starts moved HSE06's vertical levels by 0.4 eV, and formation energies in both HSE06 and r²SCAN by 0.2, apart from two sites in Si₃N₄. Where we compared them, HSE06's gaps of such cells lay from about 1.5 eV under measured ones (SiO₂ and AlN) to about 1 over (Nb₂O₅), so whether a level near an edge is in a real film's gap isn't settled.", "check_against_measurements": "We found no measured level of an identified defect in an amorphous nitride. In HSE06, eleven vertical levels in amorphous oxides were 0.9 eV from measured absorption, photoemission and detrapping energies (root mean square), which misses our bar of 0.6, though an absorption also has the attraction that these leave out. The error in a change was 1.2 eV, against 2.1 for predicting none. HSE06's thermodynamic levels in two silicate glasses failed against redox potentials in melts: under 80% of pairs were in order, and changes were worse than predicting none. A melt compensates each charge and these cells don't, and the errors follow the defect's charge, by about 1 eV for each unit.", "warnings": [], "definitions": "A level is the Fermi level at which two relaxed charges are equal in energy, whatever barrier lies between them. A vertical level keeps the atoms of its first charge, and has no attraction between electron and hole. Each method's edges are its own highest filled and lowest empty levels of the same cell with nothing added. They can be tail states, and they and the film's own traps can lie on the miscoordinated atoms that a fast quench leaves. U is the level at which a charge gains an electron less that at which it loses one. It is given only at sites where every carrier is on or beside the defect, and the spin on the Bi changes in both steps with no bond between anions made or broken, so its mean needn't be the difference of the mean levels. A carrier counts as spread if under about half of it lies in a sphere of 15 atoms' volume. So small a cell can't hold a shallow, hydrogen-like state. A state with no unpaired electron is spin-restricted. Each method has its own state of each charge, which is the lowest that it found, except that one with a spread carrier has to be 0.7 eV lower to count, and one with a carrier trapped elsewhere 0.5 eV. Charges that weren't tried can be lower, as the film itself can trap further carriers. A bond is any contact within 0.45 Å of the covalent radii's sum that no third atom bridges at over 80°. Formation energies have the Fermi level at the method's own valence edge, and exchange atoms with rhombohedral Bi and Si. They leave out what the glass itself gained, where undoing the defect shows a gain. If the Bi held all the change, its formal valence would be the charge plus 4.", "charges_tried": ["+1", "0", "−1", "−2"], "sites": 6, "levels": [{"charges": "+1/0", "above_valence_edge_in_hse06_ev": {"mean": 0.8, "standard_deviation": 0.6, "sites": 6}, "below_conduction_edge_in_hse06_ev": {"mean": 3.41, "standard_deviation": 0.47, "sites": 6}, "above_valence_edge_by_site_in_hse06_ev": [1.41, 1.45, 1.08, 0.0, 0.26, 0.63], "above_valence_edge_where_all_carriers_are_on_or_beside_the_defect_in_hse06_ev": {"mean": 0.85, "standard_deviation": 0.52, "sites": 4}, "above_valence_edge_in_r2scan_ev": {"mean": 0.13, "standard_deviation": 0.54, "sites": 6}, "notes_on_hse06": ["At 2 of the 6 sites a carrier lies mainly on the film's atoms beyond the defect's first neighbours at charge +1 and 0, in a trap that the film has anyway or that the defect made."]}, {"charges": "0/−1", "above_valence_edge_in_hse06_ev": {"mean": 1.24, "standard_deviation": 0.42, "sites": 6}, "below_conduction_edge_in_hse06_ev": {"mean": 2.97, "standard_deviation": 0.34, "sites": 6}, "above_valence_edge_by_site_in_hse06_ev": [1.36, 1.8, 1.57, 0.63, 0.94, 1.14], "above_valence_edge_where_all_carriers_are_on_or_beside_the_defect_in_hse06_ev": {"mean": 1.36, "standard_deviation": 0.39, "sites": 4}, "above_valence_edge_in_r2scan_ev": {"mean": 0.69, "standard_deviation": 0.4, "sites": 6}, "notes_on_hse06": ["At 2 of the 6 sites a carrier lies mainly on the film's atoms beyond the defect's first neighbours at charge 0, in a trap that the film has anyway or that the defect made."]}, {"charges": "−1/−2", "above_valence_edge_in_hse06_ev": {"mean": 3.46, "standard_deviation": 0.41, "sites": 6}, "below_conduction_edge_in_hse06_ev": {"mean": 0.75, "standard_deviation": 0.44, "sites": 6}, "above_valence_edge_by_site_in_hse06_ev": [3.47, 3.34, 3.32, 3.44, 4.2, 2.95], "above_valence_edge_where_all_carriers_are_on_or_beside_the_defect_in_hse06_ev": {"mean": 3.84, "standard_deviation": 0.52, "sites": 2}, "above_valence_edge_in_r2scan_ev": {"mean": 2.77, "standard_deviation": 0.42, "sites": 6}, "notes_on_hse06": ["At 4 of the 6 sites a carrier lies mainly on the film's atoms beyond the defect's first neighbours at charge −2, in a trap that the film has anyway or that the defect made.", "At 1 of the 6 sites it lies above the conduction edge, so charge −2 is at best metastable."]}, {"charges": "+1/−1", "above_valence_edge_in_hse06_ev": {"mean": 1.02, "standard_deviation": 0.5, "sites": 6}, "below_conduction_edge_in_hse06_ev": {"mean": 3.19, "standard_deviation": 0.39, "sites": 6}, "above_valence_edge_by_site_in_hse06_ev": [1.38, 1.62, 1.32, 0.32, 0.6, 0.89], "above_valence_edge_where_all_carriers_are_on_or_beside_the_defect_in_hse06_ev": {"mean": 1.11, "standard_deviation": 0.45, "sites": 4}, "above_valence_edge_in_r2scan_ev": {"mean": 0.41, "standard_deviation": 0.47, "sites": 6}, "notes_on_hse06": ["At 2 of the 6 sites a carrier lies mainly on the film's atoms beyond the defect's first neighbours at charge +1, in a trap that the film has anyway or that the defect made."]}], "vertical_levels": [{"from_charge": "+1", "to_charge": "0", "above_valence_edge_in_hse06_ev": {"mean": 1.76, "standard_deviation": 0.69, "sites": 4}, "below_conduction_edge_in_hse06_ev": {"mean": 2.41, "standard_deviation": 0.57, "sites": 4}, "above_valence_edge_by_site_in_hse06_ev": [null, 2.39, 2.23, null, 0.89, 1.52], "notes_on_hse06": ["At 2 of the 6 sites there is no value, as a carrier lay away from the defect, the orbital nearest the gap wasn't the defect's, the changed state wasn't found on it, or a calculation failed. The mean leaves such sites out."]}, {"from_charge": "0", "to_charge": "+1", "above_valence_edge_in_hse06_ev": {"mean": 0.18, "standard_deviation": 0.38, "sites": 3}, "below_conduction_edge_in_hse06_ev": {"mean": 4.01, "standard_deviation": 0.1, "sites": 3}, "above_valence_edge_by_site_in_hse06_ev": [null, 0.57, 0.14, null, null, -0.18], "notes_on_hse06": ["At 3 of the 6 sites there is no value, as a carrier lay away from the defect, the orbital nearest the gap wasn't the defect's, the changed state wasn't found on it, or a calculation failed. The mean leaves such sites out.", "At 1 of the 6 sites it lies within the valence band."]}, {"from_charge": "0", "to_charge": "−1", "above_valence_edge_in_hse06_ev": {"mean": 2.1, "standard_deviation": 0.47, "sites": 4}, "below_conduction_edge_in_hse06_ev": {"mean": 2.07, "standard_deviation": 0.33, "sites": 4}, "above_valence_edge_by_site_in_hse06_ev": [null, 2.59, 2.34, null, 1.54, 1.91], "notes_on_hse06": ["At 2 of the 6 sites there is no value, as a carrier lay away from the defect, the orbital nearest the gap wasn't the defect's, the changed state wasn't found on it, or a calculation failed. The mean leaves such sites out."]}, {"from_charge": "−1", "to_charge": "0", "above_valence_edge_in_hse06_ev": {"mean": 0.69, "standard_deviation": 0.33, "sites": 4}, "below_conduction_edge_in_hse06_ev": {"mean": 3.48, "standard_deviation": 0.16, "sites": 4}, "above_valence_edge_by_site_in_hse06_ev": [null, 1.07, 0.85, null, 0.41, 0.43], "notes_on_hse06": ["At 2 of the 6 sites there is no value, as a carrier lay away from the defect, the orbital nearest the gap wasn't the defect's, the changed state wasn't found on it, or a calculation failed. The mean leaves such sites out."]}, {"from_charge": "−1", "to_charge": "−2", "above_valence_edge_in_hse06_ev": {"mean": 4.77, "sites": 1}, "below_conduction_edge_in_hse06_ev": {"mean": -0.33, "sites": 1}, "above_valence_edge_by_site_in_hse06_ev": [4.77, null, null, null, null, null], "notes_on_hse06": ["At 1 of the 6 sites it lies within the conduction band.", "At 5 of the 6 sites there is no value, as a carrier lay away from the defect, the orbital nearest the gap wasn't the defect's, the changed state wasn't found on it, or a calculation failed. The mean leaves such sites out."]}, {"from_charge": "−2", "to_charge": "−1", "above_valence_edge_in_hse06_ev": {"mean": 2.28, "standard_deviation": 0.05, "sites": 2}, "below_conduction_edge_in_hse06_ev": {"mean": 1.99, "standard_deviation": 0.29, "sites": 2}, "above_valence_edge_by_site_in_hse06_ev": [2.24, null, null, null, 2.32, null], "notes_on_hse06": ["At 4 of the 6 sites there is no value, as a carrier lay away from the defect, the orbital nearest the gap wasn't the defect's, the changed state wasn't found on it, or a calculation failed. The mean leaves such sites out."]}], "u_by_charge_in_hse06_ev": {"0": {"mean": 0.51, "standard_deviation": 0.14, "sites": 4}, "−1": {"mean": 3.26, "sites": 1}}, "states_in_hse06": [{"charge": "+1", "sites_by_where_its_carriers_lie": {"on or beside the defect": 4, "some trapped elsewhere in the film": 2}, "sites_where_it_is_the_lowest_of_the_charges_tried_somewhere_in_the_gap": 6, "sites_by_unpaired_electrons": {"0": 5, "2": 1}, "sites_by_element_with_most_spin": {"N": 1}, "sites_with_a_new_bond_between_anions": {"N–N": 1}, "the_guests_spin_and_bonds_are_of": "the 4 of these sites with no carrier elsewhere", "bonds_of_the_added_Bi": {"N": {"mean_number": 4.8, "mean_length_angstrom": 2.14}}, "formation_energy_in_r2scan_ev": {"mean": 6.2, "standard_deviation": 1.48, "sites": 6}}, {"charge": "0", "sites_by_where_its_carriers_lie": {"on or beside the defect": 4, "some trapped elsewhere in the film": 2}, "sites_where_it_is_the_lowest_of_the_charges_tried_somewhere_in_the_gap": 5, "sites_by_unpaired_electrons": {"1": 6}, "sites_by_element_with_most_spin": {"N": 6}, "the_guests_spin_and_bonds_are_of": "the 4 of these sites with no carrier elsewhere", "spin_on_the_added_Bi_where_the_state_has_unpaired_electrons": {"mean": 0.19, "standard_deviation": 0.02, "sites": 4}, "bonds_of_the_added_Bi": {"N": {"mean_number": 4.5, "mean_length_angstrom": 2.21}}, "formation_energy_in_r2scan_ev": {"mean": 6.33, "standard_deviation": 1.54, "sites": 6}}, {"charge": "−1", "sites_by_where_its_carriers_lie": {"on or beside the defect": 6}, "sites_where_it_is_the_lowest_of_the_charges_tried_somewhere_in_the_gap": 6, "sites_by_unpaired_electrons": {"0": 6}, "bonds_of_the_added_Bi": {"N": {"mean_number": 4.3, "mean_length_angstrom": 2.29}}, "formation_energy_in_r2scan_ev": {"mean": 7.02, "standard_deviation": 1.74, "sites": 6}}, {"charge": "−2", "sites_by_where_its_carriers_lie": {"some trapped elsewhere in the film": 4, "on or beside the defect": 2}, "sites_where_it_is_the_lowest_of_the_charges_tried_somewhere_in_the_gap": 5, "sites_by_unpaired_electrons": {"1": 6}, "sites_by_element_with_most_spin": {"Si": 4, "Bi": 2}, "the_guests_spin_and_bonds_are_of": "the 2 of these sites with no carrier elsewhere", "spin_on_the_added_Bi_where_the_state_has_unpaired_electrons": {"mean": 0.43, "standard_deviation": 0.14, "sites": 2}, "bonds_of_the_added_Bi": {"N": {"mean_number": 2.0, "mean_length_angstrom": 2.15}, "Si": {"mean_number": 0.5, "mean_length_angstrom": 2.74}}, "formation_energy_in_r2scan_ev": {"mean": 9.79, "standard_deviation": 1.64, "sites": 6}}], "film": {"cells": 6, "atoms_in_a_cell": {"N": 64, "Si": 48}, "atoms_of_all_its_cells_by_number_of_bonds_in_r2scan": {"N": {"2": 9, "3": 355, "4": 20}, "Si": {"4": 277, "5": 11}}, "density_in_r2scan_rvv10_g_per_cm3": 3.07, "static_dielectric_constant_in_r2scan": 8.51, "electronic_dielectric_constant_in_r2scan": 4.21, "gap_in_hse06_ev": 4.21, "gap_in_r2scan_ev": 3.29, "cells_found_to_trap_one_hole_stably_with_nothing_added_in_hse06": "6 of 6", "level_of_that_hole_above_valence_edge_in_hse06_ev": {"mean": 0.37, "standard_deviation": 0.08, "sites": 6}, "cells_found_to_trap_one_electron_stably_with_nothing_added_in_hse06": "6 of 6", "level_of_that_electron_above_valence_edge_in_hse06_ev": {"mean": 3.05, "standard_deviation": 0.23, "sites": 6}}, "run_times": ["a batch of r²SCAN relaxations in our DFT code, 120 runs (112 atoms): 10 to 661 s each on 16 vCPUs (AMD EPYC, Intel Xeon).", "a batch of HSE06 relaxations in our DFT code, 36 runs (112 atoms): 22 to 407 s each on 16 vCPUs (AMD EPYC, Intel Xeon).", "a batch of HSE06 single points in our DFT code, 5 runs (112 atoms): 82 to 168 s each on 16 vCPUs (AMD EPYC)."]}